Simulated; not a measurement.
{"formula": "Cs3CoI5", "space_group": "Pnma", "property": "relaxed structure and formation energy", "method": {"name": "r²SCAN+U+rVV10 (U = 2.3 eV on Co)", "program": "our DFT code", "known_error": "On oxides and halides with a U in our tests, it missed measured formation enthalpies by 0.03 eV per atom and volumes by 2% on average. Its competing phases and elements may have used any of our builds. Put on one zero, their energies agreed within 0.13 meV per atom in nine of ten, but about one magnetic run in fifty ended in another state."}, "notes": ["A learned potential took the relaxation's first steps, and DFT finished it. No distortion of lower symmetry was looked for, except any that an order of spins or orbitals brings, so the crystal may be unstable against one.", "The values with spin–orbit coupling rest on a further run, with no atom moved and the spins started along c. All the others leave it out. In our tests on six compounds, our DFT code and VASP differed by 0.01 eV per atom on average in the coupling's effect on the formation energy.", "The hull is built from a list of measured and predicted phases of these elements, in the same method. Most of those were relaxed by a learned potential and then loosely by DFT, which in a few left the potential's cell as it was.", "The energies of the metals with a U, and of O₂, F₂ and Cl₂, each have a shift that is fitted to measured formation enthalpies.", "A label such as Cs1 counts that element's sites, in the structure's order.", "The formation energy is relative to bcc Cs, Co's fitted energy and solid I₂.", "In our tests on five chlorides and bromides, the gap in r²SCAN with a U was up to 1.5 eV too narrow.", "With spin–orbit coupling a gap in r²SCAN+U+rVV10 is usually too narrow, so it needn't be nearer the real one than the gap without.", "r²SCAN+U+rVV10 can choose the wrong magnetic order, or give one to a crystal that really has none."], "caution": "Some of these results are doubtful; see the notes after them.", "values": {"formation_energy_eV_per_atom": -1.327, "energy_above_hull_meV_per_atom": 0, "band_gap_eV": 2.46, "gap_is_direct": false, "least_direct_gap_eV": 2.48, "density_g_per_cm3": 4.37, "volume_Å3_per_atom": 46.06, "magnetic_order": "antiferromagnetic", "kind_of_order_is_decided_in_this_method": true, "net_moment_μB_per_formula_unit": 0.0, "formation_energy_with_spin_orbit_eV_per_atom": -1.313, "band_gap_with_spin_orbit_eV": 2.26, "dimensions_of_bonding": 3, "is_polar": false, "nearest_neighbours_Å": {"Co–I": 2.6, "Cs–I": 3.73}, "neighbours": {"Cs1": "8 I at 3.73 to 3.95 Å [CsI₈ triangular dodecahedron]", "Cs2": "9 I at 3.79 to 4.22 Å and 1 Co at 4.14 Å", "Co": "4 I (2 at 2.60 and 2 at 2.61 Å) [CoI₄ tetrahedron, angles 105 to 118°]", "I1, I3 and I4": "1 Co at 2.60 to 2.61 Å and 5 Cs at 3.73 to 4.22 Å", "I2": "6 Cs at 3.74 to 3.95 Å"}, "lowest_mixture_of_other_formulas": [{"formula": "Cs2CoI4", "space_group": "P2_1/m", "share_of_atoms": 0.778, "formation_energy_eV_per_atom": -1.188, "structure_is_by_analogy": true}, {"formula": "CsI", "space_group": "Pm-3m", "share_of_atoms": 0.222, "formation_energy_eV_per_atom": -1.802, "structure_is_from": "the Materials Project"}], "energy_above_that_mixture_meV_per_atom": -3}, "measured": ["Measured at an unlisted temperature: a = 9.966 Å, b = 11.624 Å and c = 14.698 Å (Stäudel and Seifert, Journal of Solid State Chemistry 26, 397, 1978; COD 1525343). The relaxed volume is 2.6% smaller. In the measured cell, the relaxed fractional coordinates put every atom within 0.07 Å of its measured place.", "Measured: volume 47.30 Å³/atom (diffraction)."], "structure": {"cell": {"a": 9.863, "b": 11.608, "c": 14.484}, "sites": [["Cs", "4c", 0.0842, 0.25, 0.0469], ["Cs", "8d", 0.0784, 0.0129, 0.3267], ["Co", "4c", 0.1876, 0.25, 0.6051], ["I", "4c", 0.1396, 0.25, 0.7821], ["I", "4c", 0.3258, 0.25, 0.264], ["I", "4c", 0.4652, 0.25, 0.9921], ["I", "8d", 0.1913, 0.5578, 0.0629]], "relaxed_in": "r²SCAN+U+rVV10 (U = 2.3 eV on Co)", "before_relaxation": {"source": "a measured one from the Crystallography Open Database", "space_group": "Pnma", "cell": {"a": 9.966, "b": 11.624, "c": 14.698}, "sites": [["Cs", "4c", 0.0887, 0.25, 0.0462], ["Cs", "8d", 0.0825, 0.0159, 0.3274], ["Co", "4c", 0.1888, 0.25, 0.6061], ["I", "4c", 0.1397, 0.25, 0.7801], ["I", "4c", 0.3324, 0.25, 0.2635], ["I", "4c", 0.467, 0.25, 0.9882], ["I", "8d", 0.19, 0.5606, 0.0636]]}}, "notes_on_the_results": {"notes": ["Another structure of this formula, one built by analogy with a form of Cs₃MnI₅, in space group I4/mcm, lies 1 meV per atom above the crystal, which counts as a tie, and has nearly the same volume.", "The relaxed crystal is itself among the listed phases, one from the Materials Project, and the Materials Project or the COD lists a sample in its space group.", "Occupations of the d shells' natural orbitals, out of 1 for each spin, with U = 2.3 eV on Co: Co, majority 1.00 × 5 and minority 0.99 × 2, 0.15, 0.13, 0.12.", "The electrons with a U may settle in several states, and this is the lowest that a search found in this cell.", "The band gap is indirect, from Γ to the zone-boundary point k = (0, 0.5, 0.5). The least direct gap lies at the zone-boundary point k = (0, 0.5, 0). Here k is in the reciprocal axes of the conventional cell.", "Its band edges weren't searched for again with spin–orbit coupling, so its gap with that may be too wide."]}, "run_times": {"relaxation_and_ground_state": ["The learned potential PET-OMat, first guess at the structure, which DFT may not use (36 atoms): 8 s on 4 vCPUs (AMD EPYC).", "Our DFT code, r²SCAN+U+rVV10 single point, 15 runs (spin-polarised): from 19 s (36 atoms, 4 k-points, light settings) to 67 s (72 atoms, 4 k-points, light settings) on 16 vCPUs (AMD EPYC), summing to 8.2 min.", "Our DFT code, r²SCAN+U+rVV10 single point (36 atoms, 4 k-points, light settings): 47 s on 4 vCPUs (AMD EPYC).", "Our DFT code, r²SCAN+U+rVV10 search for the lowest filling of the orbitals (36 atoms, 2 k-points, spin-polarised, light settings): 3.7 min on 16 vCPUs (AMD EPYC).", "Our DFT code, r²SCAN+U+rVV10 search for the lowest filling of the orbitals (36 atoms, 2 k-points, spin-polarised, light settings): 2.0 min on 4 vCPUs (AMD EPYC).", "Our DFT code, r²SCAN+U+rVV10 relaxation, 3 runs (36 atoms, spin-polarised): from 63 s to 99 s (both of those: 24 k-points, 2 steps) on 16 vCPUs (AMD EPYC), summing to 4.0 min.", "Our DFT code, r²SCAN+U+rVV10 single point with band energies, 3 runs (36 atoms, spin-polarised): from 63 s (4 k-points, bands at 12 k-points) to 4.5 min (24 k-points, bands at 33 k-points) on 16 vCPUs (AMD EPYC), summing to 8.2 min.", "Our DFT code, r²SCAN+U+rVV10+SOC single point with band energies (36 atoms, 4 k-points, bands at 12 k-points): 3.4 min on 16 vCPUs (AMD EPYC).", "Together these used 7.5 vCPU-hours."]}}